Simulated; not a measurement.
{"formula": "ScNbIr2Sb2", "space_group": "Pmn2_1", "property": "orbital make-up of the electronic states", "method": {"name": "r²SCAN, with Löwdin's projections of the states", "program": "our DFT code", "known_error": "In our tests on 61 crystals, our DFT code and VASP agreed within 0.05 eV on a centre and 1 point on a share nine times in ten, but another choice of orbitals often changes a share by 10 to 60% of itself, and typically moves a centre by 0.1 eV, or by 0.3 for an early metal's d and 0.7 for a metal's p."}, "notes": ["Our DFT code projects the states on free atoms' orbitals, made orthogonal by Löwdin's method, and our own script averages over energy, so counts and shares are approximate.", "A shell's centre is the mean energy of the middle 80% of its filled states, over all its element's atoms, and its marks are the means around their 10% and 90% points. Its count includes its share of the bonds, so a formally empty shell has one too.", "Energies are from the valence-band top, and states are counted down to −12 eV, or −17 for Sc 3d, Nb 4d, Sb 5s and Sb 5p. A shell may have gaps between its marks, so its centre is a mean and needn't be a level. Weight in a distant band can pull a mark far out, and the centre too.", "The shares of the highest filled and the lowest empty state are means over any states that are degenerate with them. Those within 0.3 eV can differ, since a flatter band nearby can outweigh that state.", "The rest of the states lies in shells that aren't named, such as most elements' outer s, or in no orbital, as between the atoms. Most metals' empty p shells aren't projected on, so their neighbours' counts and shares take in part of that weight.", "The d shell of Sc is wide enough to take in part of the neighbours' states, so its weight in the filled states can be too high.", "These states are calculated without spin–orbit coupling, which would split Ir 5d and Sb 5p."], "caution": "The crystal's structure or ground state is in some doubt; see the notes after the results.", "structure": {"cell": {"a": 4.424, "b": 8.835, "c": 6.245}, "sites": [["Sc", "2a", 0, 0.1246, 0], ["Nb", "2a", 0, 0.6238, 0.0133], ["Ir", "2a", 0, 0.3851, 0.2717], ["Ir", "2a", 0, 0.8622, 0.2421], ["Sb", "2a", 0, 0.1197, 0.4971], ["Sb", "2a", 0, 0.6308, 0.5179]], "relaxed_in": "r²SCAN", "starting_structure": "a calculated one from the Open Quantum Materials Database"}, "values": {"filled_shells": {"Sc 3d": {"electrons_per_atom": 1.9, "centre_eV": -2.15, "lower_mark_eV": -6.1, "upper_mark_eV": -0.5}, "Nb 4d": {"electrons_per_atom": 4.1, "centre_eV": -2.83, "lower_mark_eV": -5.9, "upper_mark_eV": -0.8}, "Ir 5d": {"electrons_per_atom": 8.1, "centre_eV": -3.23, "lower_mark_eV": -5.1, "upper_mark_eV": -1.5}, "Sb 5s": {"electrons_per_atom": 1.5, "centre_eV": -10.39, "lower_mark_eV": -11.2, "upper_mark_eV": -6.0}, "Sb 5p": {"electrons_per_atom": 3.5, "centre_eV": -3.91, "lower_mark_eV": -6.0, "upper_mark_eV": -1.0}}, "shares_within_0.3_eV_of_the_valence_band_top_percent": {"Sc 3d": 40, "Nb 4d": 20, "Ir 5d": 17, "Sb 5p": 15, "Sb 5s": 1, "the rest": 7}, "shares_within_0.3_eV_of_the_conduction_band_bottom_percent": {"Nb 4d": 74, "Ir 5d": 8, "Sc 3d": 6, "Sb 5p": 5, "Sb 5s": 3, "the rest": 3}, "shares_of_the_highest_filled_state_percent": {"Sc 3d": 45, "Nb 4d": 21, "Ir 5d": 14, "Sb 5p": 13, "the rest": 7}, "shares_of_the_lowest_empty_state_percent": {"Nb 4d": 77, "Sc 3d": 8, "Ir 5d": 6, "Sb 5p": 4, "Sb 5s": 3, "the rest": 3}}, "ground_state": {"method": "r²SCAN", "program": "our DFT code", "energy_above_hull_meV_per_atom": 0, "magnetic_order": "none"}, "notes_on_the_results": {"notes": ["The remaining notes are on the crystal's structure and ground state.", "Without spin–orbit coupling, a narrow gap in r²SCAN of a compound of Sb, Te, Hg or Tl can be too wide as well as too narrow."]}, "run_times": {"this_property": ["Our DFT code, r²SCAN single point with density of states (12 atoms, 140 k-points, 819-point k-mesh for the density of states): 44 s on 16 vCPUs (AMD EPYC)."]}}